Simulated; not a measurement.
{"formula": "Cr2TeSe2", "space_group": "Immm", "property": "optical response and colour of a metal", "method": {"name": "r²SCAN", "program": "dft", "known_error": "In our tests on 21 metals, its reflectance near 633 nm missed the measured one by 4 percentage points in the median, but by 19 to 28 in copper, TiN and AuAl₂, and in an earlier test by 38 in VN."}, "notes": ["The spectrum is that of independent particles, without local fields or spin–orbit coupling. The free electrons' damping isn't calculated, but taken as 0.1 eV. The transitions between bands are smeared by 0.1 eV, and their lifetimes, which would smooth peaks and dips, are left out.", "A reflectance is a flat surface's at normal incidence, and the colour is that of its mirror reflection in daylight. They and ε are means over polarisations. The film is free-standing and has that mean ε, and the sunlight is AM1.5G. The sphere is far smaller than the wavelength, and a value for a range is a mean over photon energy. The dip is the lowest clear local minimum from 390 to 750 nm, and its place is only rough.", "These are the figures of the magnetic order that is given, and can change much with that order. The plasma energy and colour can be far off if the moments are false.", "The lowest plasmon is taken as the first energy at which ε₁ rises through zero with an ε₂ under 2, or under 5 if that zero is sharp. The strongest peak of energy loss can lie far higher. Over 8 eV ε₁ often grazes zero, so the plasmon can be many eV wide, and another zero could have counted. Its energy hasn't been tested against measurement.", "The remaining notes are on the crystal's structure and ground state.", "Without a U, r²SCAN can turn an insulating sulfide or selenide with moments into a metal, as r²SCAN did GaV₄S₈ in our tests, though most such metals had no gap in HSE06 either.", "r²SCAN can give a metal moments that are too large, or that the real one lacks, and can choose the wrong order.", "r²SCAN's large moments on Cr made several metals' volumes over 5% too large in our tests."], "structure": {"cell": {"a": 3.759, "b": 5.042, "c": 12.216}, "sites": [["Cr", "4i", 0, 0, 0.1638], ["Te", "2b", 0, 0.5, 0.5], ["Se", "4j", 0.5, 0, 0.3033]], "relaxed_in": "r²SCAN", "starting_structure": "a calculated one from the Alexandria database"}, "values": {"unscreened_plasma_energy_of_free_electrons_eV": 1.42, "least_unscreened_plasma_energy_over_polarisations_eV": 1.07, "polarisation_of_plasmon_and_onset": "along b", "lowest_plasmon_eV": 18.42, "interband_onset_eV": null, "reflectance_percent": {"450 nm": 42, "550 nm": 36, "633 nm": 36, "650 nm": 38}, "permittivity_at_633_nm": {"ε1": 5.9, "ε2": 10}, "dip_in_reflectance": {"wavelength_nm": 600, "reflectance_percent": 35}, "interband_ε2": {"0.5 eV": 18, "0.75 eV": 14, "1 eV": 14, "1.25 eV": 13, "1.5 eV": 12, "2 eV": 10, "3 eV": 11, "5 eV": 6.0}, "colour_CIELAB": {"L*": 67, "a*": 2, "b*": -6, "C*": 7}, "sunlight_absorbed_by_an_opaque_piece_percent": 59, "daylight_through_a_10_nm_film_percent": 39, "width_of_hyperbolic_range_eV": 0.0, "absorption_of_a_small_sphere_in_water_um2_per_um3": {"400 to 700 nm": 15, "700 to 1350 nm": 6.2}, "mean_interband_ε2_from_800_to_2500_nm": 14}, "ground_state": {"method": "r²SCAN", "program": "dft", "energy_above_hull_meV_per_atom": 114, "magnetic_order": "ferromagnetic"}, "notes_on_the_results": {"notes": ["The free electrons' plasma energy is 1.42 eV (1.1 along a, 1.9 along b and 1.1 along c). The plasmon is given for light polarised along b, where the crystal conducts best. That polarisation's ε₁ first rises through zero at 0.89 eV, but with an ε₂ of 8.1 that is too damped to count as a plasmon. The lowest zero that is sharp, or has little loss, is the plasmon at 18.42 eV.", "Up to 8 eV, the mean ε₂ of the transitions between bands has a local peak of 13 at 2.7 eV. For light polarised along b, the ε₂ of the transitions between bands is already over 1 at 0.3 eV, the lowest energy that is looked at, so no onset is given. A clear window, in which it stays under 1 just above the plasmon, is looked for only where the plasmon lies under 5 eV.", "At 633 nm, by axis, ε is 8.3 + 14i along a, 2.4 + 7.5i along b and 7.1 + 9.1i along c. Depending on the polarisation, it reflects 42% along a, 32% along b and 34% along c, a contrast of 10 points.", "The absorption of a small sphere of it in water has no strong, clear peak between 0.5 and 5 eV, but rises to 60 μm² per μm³ by 5 eV. The sphere's plasmon needs ε₁ near −3.5 and a small ε₂.", "From 6.10 eV to 6.73 eV, ε₁ is negative for one polarisation and positive for another, and that is the widest of several such stretches. But to count as hyperbolic it has to be larger in size than ε₂ in both, and no such range is 0.05 eV wide. Within that stretch it comes nearest at 6.56 eV, where ε is −0.56 + 4.0i along a, 1.6 + 3.8i along b and 0.75 + 4.2i along c."]}, "run_times": {"this_property": ["r²SCAN single point with independent-particle optics (5 atoms, 784 k-points, 392-point k-mesh for the optics, 85 bands, k·p interpolation between the k-points, spin-polarised): 1.9 min on 4 vCPUs (Intel Xeon)."]}}